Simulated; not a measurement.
{"material": "amorphous Fe₆₀Co₂₄B₁₆", "nominal_atomic_percent": {"B": 16.0, "Co": 24.0, "Fe": 60.0}, "how_its_cells_were_made": "The learned potential PET-OMat-S 1.0 cooled 4 melts of about 100 atoms (starting temperature 2400 to 2800 K) at 67 to 76 K/ps, with its pressure corrected to DFT's, to 45% of their starting temperature, and then to 300 K in a few ps. VASP, in r²SCAN at one k-point, with collinear spin from a ferromagnetic start, then relaxed each glass's atoms and volume at 0 K. So fast a quench leaves more disorder than a real glass has, and the composition may really crystallise or unmix.", "cell": "Number 1 of 4. One cell's values scatter about the glass's.", "atoms_in_the_cell": {"B": 16, "Co": 24, "Fe": 60}, "structure": {"method": "A learned potential's quench, relaxed in r²SCAN by VASP.", "cubic_cell_side_angstrom": 10.232, "positions_angstrom": {"B": [[9.22, 2.69, 3.53], [3.51, 1.31, 5.83], [10.09, 4.42, 9.32], [2.48, 2.66, 1.49], [1.55, 7.81, 0.42], [6.11, 8.17, 0.09], [9.75, 2.94, 1.78], [6.4, 1.76, 6.66], [3.15, 8.89, 8.44], [0.1, 9.56, 3.54], [0.95, 4.78, 6.59], [5.35, 6.88, 3.86], [4.28, 8.23, 3.28], [0.43, 1.34, 6.53], [8.17, 7.03, 8.14], [6.23, 5.4, 4.59]], "Co": [[7.41, 0.06, 5.8], [5.17, 6.29, 0.15], [2.58, 8.55, 2.18], [7.34, 1.31, 0.31], [10.17, 9.86, 7.59], [5.63, 10.04, 0.46], [4.6, 10.1, 2.62], [3.71, 6.64, 8.24], [6.93, 3.26, 8.06], [0.17, 7.48, 3.99], [8.7, 4.75, 1.15], [1.35, 6.87, 6.26], [5.78, 3.44, 3.62], [6.43, 0.67, 8.34], [8.24, 5.07, 8.94], [2.56, 4.53, 2.56], [9.68, 5.65, 5.36], [1.75, 1.43, 5.01], [9.59, 3.67, 7.48], [1.71, 4.74, 8.52], [4.47, 2.25, 7.33], [3.5, 3.23, 5.09], [1.63, 7.57, 8.59], [4.03, 0.35, 8.93]], "Fe": [[2.71, 2.63, 9.5], [9.28, 7.95, 6.43], [3.45, 0.92, 0.88], [1.67, 4.94, 4.65], [9.25, 0.85, 2.24], [6.38, 5.51, 2.35], [3.8, 8.38, 0.23], [6.93, 8.1, 6.7], [1.08, 2.67, 3.15], [0.87, 1.49, 0.84], [10.18, 3.22, 5.3], [7.53, 8.97, 8.87], [6.16, 6.02, 8.25], [7.95, 9.16, 1.09], [2.32, 0.33, 7.27], [8.57, 1.43, 7.43], [9.37, 0.31, 9.86], [0.15, 6.21, 0.15], [8.73, 6.89, 2.28], [3.24, 5.17, 6.52], [3.58, 2.05, 3.16], [4.03, 6.47, 2.14], [5.22, 8.45, 8.47], [5.18, 6.65, 6.03], [2.7, 5.88, 0.14], [5.78, 8.93, 4.56], [10.03, 6.08, 7.85], [1.98, 2.91, 6.91], [5.24, 2.25, 9.62], [4.25, 5.1, 4.08], [9.76, 8.22, 9.38], [9.54, 0.84, 4.78], [4.39, 4.37, 8.68], [7.62, 6.79, 0.12], [3.25, 8.27, 6.5], [7.7, 2.47, 5.15], [10.15, 4.79, 2.96], [7.5, 7.03, 4.51], [8.4, 9.0, 3.72], [6.53, 4.23, 0.13], [3.36, 9.82, 4.61], [2.92, 7.14, 4.39], [0.1, 8.85, 1.59], [7.69, 2.89, 2.15], [1.36, 6.57, 2.22], [4.99, 10.09, 6.6], [1.71, 0.33, 2.81], [5.69, 3.94, 6.08], [5.38, 1.43, 4.78], [1.07, 9.26, 5.43], [6.9, 0.51, 2.99], [1.04, 3.98, 0.72], [8.98, 2.8, 10.0], [5.54, 2.05, 1.75], [1.66, 9.83, 9.77], [4.19, 3.9, 1.02], [6.1, 8.05, 2.16], [7.7, 5.43, 6.51], [0.6, 1.88, 8.62], [8.03, 4.52, 4.02]]}}, "density": {"method": "The volume that VASP's r²SCAN gave after the learned potential's quench.", "known_error": "Against 31 measured amorphous metals it was 3% high on average, and its root-mean-square error in a change was 9%.", "g_per_cm3": 7.65}}